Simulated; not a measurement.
{"formula": "TiCuGaAl", "space_group": "Pmmm", "property": "plasma frequency and Fermi velocity", "method": {"name": "r²SCAN", "program": "The DFT code and BoltzTraP2 26.3.1", "known_error": "In our tests on 28 metals, its plasma frequencies missed the measured ones by 13% in the median and were mostly too high, most of all in the magnets Fe and FeSn, at 1.7 and 2.6 times the measured."}, "notes": ["BoltzTraP2 interpolated the bands from 559 irreducible k-points. The sums over the Fermi surface are at 300 K, without spin–orbit coupling. The plasma frequency is Drude's, unscreened. All electrons are taken to have one mean free path λ, which isn't calculated. Correlations that make electrons heavier are left out."], "values": {"plasma_frequency_eV": 4.67, "rms_fermi_velocity_1e5_m_per_s": 5.45, "resistivity_times_mean_free_path_1e-16_ohm_m2": 13.5, "lowest_plasma_frequency_eV": 4.35, "highest_plasma_frequency_eV": 5.17, "resistivity_times_mean_free_path_along_best_axis_1e-16_ohm_m2": 10.5, "resistivity_times_mean_free_path_along_worst_axis_1e-16_ohm_m2": 15.9}, "structure": {"cell": {"a": 3.766, "b": 3.849, "c": 3.948}, "sites": [["Ti", "1a", 0, 0, 0], ["Cu", "1g", 0, 0.5, 0.5], ["Ga", "1f", 0.5, 0.5, 0], ["Al", "1d", 0.5, 0, 0.5]], "relaxed_in": "r²SCAN", "starting_structure": "a calculated one from the Alexandria database"}, "ground_state": {"method": "r²SCAN", "program": "dft", "energy_above_hull_meV_per_atom": 0, "magnetic_order": "none"}, "notes_on_the_results": {"notes": ["The plasma frequency is 5.17 eV along a, 4.45 along b and 4.35 along c, with a root mean square of 4.67. On their own k-mesh, these sums have 0.40 states per eV and atom at the Fermi level.", "The resistivity times λ is 10.5 × 10⁻¹⁶ Ω m² along a, 15.6 along b and 15.9 along c, with a harmonic mean of 13.5."]}, "run_times": {"this_property": ["r²SCAN single point with band energies, 3 runs (4 atoms, 700 k-points): from 9 s (bands at 221 k-points) to 14 s (bands at 320 k-points) on 4 vCPUs (AMD EPYC), summing to 37 s.", "BoltzTraP2, band interpolation and Boltzmann transport, 2 runs (4 atoms, 3 bands): 12 s (559 irreducible k-points) and 14 s (221 irreducible k-points) on 4 vCPUs (AMD EPYC).", "Together these used 4.2 vCPU-minutes."]}}